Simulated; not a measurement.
{"formula": "K3PH6", "space_group": "Cmc2_1", "property": "relaxed structure and formation energy", "method": {"name": "r²SCAN", "program": "dft", "known_error": "On compounds other than oxides and halides in our tests, it missed measured formation enthalpies by 0.06 eV per atom and volumes by 1.6% on average. Its competing phases and elements may have used any of our builds. Put on one zero, their energies agreed within 0.13 meV per atom in nine of ten, but about one magnetic run in fifty ended in another state."}, "notes": ["The hull is built from a list of measured and predicted phases of these elements, in the same method. Most of those were relaxed by a learned potential and then loosely by DFT, which in a few left the potential's cell as it was.", "The formation energy leaves out zero-point energy, which matters with so much hydrogen.", "A label such as K1 counts that element's sites, in the structure's order.", "The formation energy is relative to bcc K, black P (measured enthalpies usually start from red P or else from white P, which lies higher) and H₂ molecules.", "Our list of phases has no other structure of this formula, so none was compared.", "The gap in r²SCAN is typically 20 to 30% too narrow, by our tests."], "values": {"formation_energy_eV_per_atom": -0.218, "energy_above_hull_meV_per_atom": 38, "cohesive_energy_eV_per_atom": 2.21, "band_gap_eV": 3.12, "gap_is_direct": false, "least_direct_gap_eV": 3.32, "density_g_per_cm3": 1.37, "volume_Å3_per_atom": 18.68, "magnetic_order": "none", "dimensions_of_bonding": 3, "is_polar": true, "nearest_neighbours_Å": {"H–H": 0.75, "P–H": 1.42, "K–H": 2.67}, "neighbours": {"K1": "8 H at 2.80 to 3.15 Å and 2 P at 3.43 and 3.45 Å (P–K–P 180°)", "K2": "7 H at 2.67 to 3.06 Å and 1 P at 3.39 Å [1 more P at 3.70 Å]", "P": "2 H at 1.42 Å (93° apart) and 4 K (2 at 3.39, 1 at 3.43 and 1 at 3.45 Å)", "H1": "1 H at 0.75 Å and 4 K (2 at 2.77, 1 at 2.96 and 1 at 3.15 Å)", "H2": "1 H at 0.75 Å and 2 K at 2.67 Å", "H3": "1 P at 1.42 Å and 3 K (1 at 3.03, 1 at 3.06 and 1 at 3.11 Å)", "H4": "1 H at 2.63 Å and 5 K at 2.72 to 2.90 Å"}, "shortest_distances_of_other_pairs_Å": {"K–K": 3.57}, "lowest_mixture_of_other_formulas": [{"formula": "KH", "space_group": "Fm-3m", "share_of_atoms": 0.4, "formation_energy_eV_per_atom": -0.292, "structure_is_from": "the Materials Project"}, {"formula": "KPH2", "space_group": "Imm2", "share_of_atoms": 0.4, "formation_energy_eV_per_atom": -0.349, "structure_is_from": "Alexandria"}, {"formula": "H2", "share_of_atoms": 0.2}], "energy_above_that_mixture_meV_per_atom": 38}, "structure": {"cell": {"a": 11.638, "b": 8.989, "c": 7.14}, "sites": [["K", "4a", 0, 0.0013, 0], ["K", "8b", 0.1972, 0.3756, 0.4061], ["P", "4a", 0, 0.3269, 0.7498], ["H", "4a", 0, 0.2758, 0.2293], ["H", "4a", 0, 0.3591, 0.2166], ["H", "8b", 0.0886, 0.3145, 0.8866], ["H", "8b", 0.1766, 0.0928, 0.2398]], "relaxed_in": "r²SCAN", "before_relaxation": {"source": "a calculated one from the Alexandria database", "space_group": "Cmc2_1", "cell": {"a": 11.634, "b": 8.913, "c": 7.117}, "sites": [["K", "4a", 0, 0.0002, 0], ["K", "8b", 0.1995, 0.3746, 0.4046], ["P", "4a", 0, 0.3261, 0.7468], ["H", "4a", 0, 0.2811, 0.2271], ["H", "4a", 0, 0.3668, 0.218], ["H", "8b", 0.0889, 0.3189, 0.8858], ["H", "8b", 0.1767, 0.0937, 0.2388]]}}, "notes_on_the_results": {"notes": ["DFT reaches this structure both by itself and after a learned potential has taken the relaxation's first steps. No distortion of lower symmetry was looked for, except any that an order of spins or orbitals brings, so the crystal may be unstable against one.", "The relaxed crystal is itself among the listed phases, one from Alexandria.", "No moments survive from a start with parallel spins.", "The band gap is indirect, from the zone-boundary point k = (1, 0, 0) to the zone-boundary point k = (0, 0, 0.5). The least direct gap lies at the zone-boundary point k = (1, 0, 0). Here k is in the reciprocal axes of the conventional cell."]}, "run_times": {"relaxation_and_ground_state": ["The learned potential PET-MAD, first guess at the structure, which DFT may not use (20 atoms): 9 s on 4 vCPUs (Intel Xeon).", "r²SCAN single point, 3 runs (20 atoms): from 26 s (32 k-points, spin-polarised) to 27 s (36 k-points, spin-polarised) on 4 vCPUs (Intel Xeon), summing to 79 s.", "r²SCAN relaxation, 2 runs (20 atoms): 6 s (3×3×3 k-mesh, 4 steps) and 15 s (36 k-points, 11 steps) on 16 vCPUs (Intel Xeon).", "r²SCAN single point with band energies, 2 runs (20 atoms, 36 k-points): 11 s (bands at 31 k-points) and 12 s (bands at 56 k-points) on 16 vCPUs (Intel Xeon).", "Together these used 18 vCPU-minutes."]}}